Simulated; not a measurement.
{"formula": "K3CdB5O10", "space_group": "P2_1/c", "property": "relaxed structure and ground state", "method": {"name": "r²SCAN+D4", "program": "dft", "in_general": "The crystal is relaxed with density functional theory in a plane-wave PAW code, using r²SCAN+D4, with spin. That is r²SCAN, a meta-GGA functional, with the D4 correction for dispersion forces. DFT starts from a learned potential's guess (PET-MAD or PET-OMat) where that lies near the starting structure, and from the starting structure too where the guess goes far. A few collinear magnetic orders are tried wherever a moment survives, and the relaxation keeps the starting symmetry unless such an order lowers it. All this is at 0 K, for perfectly ordered crystals, without zero-point energy, spin–orbit coupling or a Hubbard U. D4 adds an attraction between pairs of atoms, whose strength goes by their elements, their numbers of neighbours and their estimated charges, and a term for triples. For many elements the pairs' strength can change abruptly with the number of neighbours, which put steps of up to 40 meV per atom in the energies of their measured crystals as we scaled the cells. Such steps turned up with Be, Na, Mg, K, Ca, Cr, Mn, Fe, Co, Ni, Rb, Sr, Tc, Ru, Pd, In, Sn, Cs, Ba, Eu, Re, Os, Tl and Pb, though seldom with some of them. Smaller ones, of up to about 7 meV per atom, also turned up with some of the other elements, most often Mo and W."}, "notes": ["The dispersion term of r²SCAN+D4 can change abruptly with an atom's number of neighbours. As we scaled measured crystals' cells, this put steps of up to 12 meV per atom in the energies of some with K. We didn't check this crystal or its elements' references for such a step. One could make its cell and energy wrong."], "values": {"volume_Å3_per_atom": 13.27, "density_g_per_cm3": 2.92, "formation_energy_eV_per_atom": -2.421, "band_gap_eV": 4.55, "least_direct_gap_eV": 4.6, "magnetic_order": "none"}, "structure": {"cell": {"a": 7.532, "b": 18.696, "c": 8.345, "beta": 120.88}, "sites": [["K", "4e", 0.0972, 0.0774, 0.1285], ["K", "4e", 0.1284, 0.0621, 0.6951], ["K", "4e", 0.3116, 0.7471, 0.0743], ["Cd", "4e", 0.422, 0.5873, 0.367], ["B", "4e", 0.0165, 0.1844, 0.343], ["B", "4e", 0.2657, 0.2181, -0.0149], ["B", "4e", 0.3588, 0.5713, 0.9838], ["B", "4e", 0.3803, 0.5639, 0.7011], ["B", "4e", 0.394, 0.1536, 0.5501], ["O", "4e", 0.0601, 0.2424, 0.881], ["O", "4e", 0.1704, 0.6648, 0.2918], ["O", "4e", 0.1731, 0.1358, 0.4449], ["O", "4e", 0.2773, 0.5457, 0.0813], ["O", "4e", 0.2817, 0.5456, 0.8002], ["O", "4e", 0.3322, 0.5258, 0.5463], ["O", "4e", 0.2956, 0.1475, -0.0003], ["O", "4e", 0.4224, 0.2316, 0.564], ["O", "4e", 0.508, 0.6238, 0.0499], ["O", "4e", 0.5119, 0.6216, 0.7611]], "relaxed_in": "r²SCAN+D4", "starting_structure": "a measured one from the Crystallography Open Database", "before_relaxation": {"space_group": "P2_1/c", "cell": {"a": 7.671, "b": 19.177, "c": 8.287, "beta": 120.98}, "sites": [["K", "4e", 0.1346, 0.0781, 0.1411], ["K", "4e", 0.1557, 0.0655, 0.7015], ["K", "4e", 0.2741, 0.7474, 0.0544], ["Cd", "4e", 0.3726, 0.5973, 0.3479], ["B", "4e", 0.0626, 0.1896, 0.3656], ["B", "4e", 0.309, 0.2165, 0.0004], ["B", "4e", 0.3367, 0.5742, 0.9767], ["B", "4e", 0.3502, 0.5694, 0.6865], ["B", "4e", 0.4313, 0.1584, 0.5632], ["O", "4e", 0.108, 0.2398, 0.8995], ["O", "4e", 0.1278, 0.6717, 0.2573], ["O", "4e", 0.213, 0.1415, 0.4584], ["O", "4e", 0.2631, 0.5475, 0.0768], ["O", "4e", 0.2666, 0.5473, 0.794], ["O", "4e", 0.2968, 0.5353, 0.5273], ["O", "4e", 0.3392, 0.1478, 0.0156], ["O", "4e", 0.4624, 0.2343, 0.5782], ["O", "4e", 0.4744, 0.6282, 0.0375], ["O", "4e", 0.4754, 0.6268, 0.7457]]}}, "measured": ["Measured at an unlisted temperature: a = 7.671 Å, b = 19.177 Å, c = 8.287 Å and β = 120.98° (Yu et al., Journal of Solid State Chemistry, 2011; COD 1563216). The relaxed volume is 3.5% smaller. In the measured cell, the relaxed fractional coordinates put the farthest atom 0.38 Å from its measured place."], "notes_on_the_results": {"notes": ["Relaxed K₃CdB₅O₁₀: space group P2_1/c, 76 atoms in the primitive cell, 13.27 Å³ per atom, 2.92 g/cm³", "Neighbours: K1 and K3 have 8 O at 2.60 to 3.37 Å [more O from 3.64 Å]. K2 has 7 O at 2.66 to 3.12 Å [1 more O at 3.55 Å]. Cd has 5 O (4 at 2.14 to 2.25 and 1 at 2.65 Å) [CdO₅ trigonal bipyramid; 2 more O at 3.07 to 3.11 Å]. B1, B2, B3 and B4 have 3 O at 1.32 to 1.41 Å. B5 has 4 O (2 at 1.47 and 2 at 1.48 Å). O1 has 2 B at 1.41 Å (121° apart) and 2 K at 3.01 and 3.37 Å. O2 has 1 B at 1.32 Å, 1 Cd at 2.21 Å (B–O–Cd 144°) and 3 K (1 at 2.61, 1 at 2.92 and 1 at 2.96 Å). O3, O8, O9 and O10 have 2 B at 1.37 to 1.48 Å (124 to 126° apart) and 2 K at 2.63 to 2.93 Å. O4 and O7 have 1 B at 1.33 Å, 1 Cd at 2.14 to 2.19 Å (B–O–Cd 114 to 130°) and 2 K at 2.60 to 2.74 Å. O5 has 2 B at 1.41 Å (120° apart) and 3 K (1 at 2.69, 1 at 3.12 and 1 at 3.29 Å). O6 has 1 B at 1.35 Å, 2 Cd at 2.25 and 2.65 Å and 3 K (1 at 2.93, 1 at 2.95 and 1 at 3.00 Å). The shortest K–B distance is 2.95 Å, K–Cd 3.39 Å, K–K 3.45 Å and Cd–Cd 3.78 Å.", "Formation energy: −2.421 eV per atom, from bcc K (space group Im-3m), hcp Cd (space group P6_3/mmc), α-rhombohedral B (space group R-3m) and O₂ molecules.", "Magnetism: no moments survive from a start with parallel spins.", "Band gap (r²SCAN+D4): 4.55 eV, indirect, from a point near k = (0.39, 0.08, −0.4) to Γ. The least direct gap is 4.60 eV, at Γ. Here k is in the reciprocal axes of the conventional cell."]}, "run_times": {"this_calculation": ["The learned potential PET-MAD, first guess at the structure, which DFT may not use (76 atoms): 24 s on 4 vCPUs (Intel Xeon).", "r²SCAN+D4 single point, 2 runs (76 atoms): 26 s (48 k-points) and 53 s (10 k-points, spin-polarised) on 16 vCPUs.", "r²SCAN+D4 relaxation (76 atoms, 10 k-points, 9 steps): 83 s on 16 vCPUs (AMD EPYC).", "r²SCAN+D4 single point with band energies, 2 runs (76 atoms, 10 k-points): 21 s (bands at 15 k-points) and 52 s (bands at 43 k-points) on 16 vCPUs (AMD EPYC).", "Together these used 64 vCPU-minutes."]}}